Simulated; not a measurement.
{"kind": "a ferroelectric domain wall's energy and its barrier to moving", "material": "AlN", "phase": "wurtzite (P6₃mc), whose non-polar parent has flat hexagonal layers. That phase is assumed, and needn't be the stable one, nor switch in practice", "condition": "a bulk crystal strained across its polar axis, by −3% in both directions, with c relaxed, as in a film", "wall": "180° wall on (11-20), the armchair inversion boundary", "method": "Plane-wave PAW DFT at 0 K, with no applied field and no zero-point energy, in our DFT code, whose builds are named with the runs below. The main method is r²SCAN+rVV10, on whose forces the structures were relaxed. The periodic cell has 60 sites and two walls, and is 23 Å long. Its first two vectors are the single domain's, and its third was free, under that domain's own stress, so that the energies are enthalpies. The two domains were joined at a plane and relaxed, from 3 starts. The learned potential PET-MAD then relaxed 15 shaken or shifted copies of one wall, and found no other low form that passed our tests. The step is a climbing elastic band of 7 images, on which one wall moves by 1.51 Å to its next like place, everywhere at once. PET-MAD relaxed 4 starting paths, and DFT 2 of them, with steps that the potential proposed. All that was done again in r²SCAN and PBEsol, each from its own relaxed crystal. The values in LDA and HSE06 are single points on the main method's structures, stretched to each one's own lattice, which tend to agree better than separate relaxations would. Our DFT code's energies are on a 4×4×1 k-mesh through Γ, where the relaxations had it shifted, at a cutoff of 540 eV (510 in HSE06). Its search for lower electronic states was on for each of those points, which were closed shells, without spin. A real wall moves far more easily, by small nuclei and with the help of heat.", "numerical_checks": "In a few early wurtzites and PbTiO₃, VASP's wall energies and barriers on the same structures lay within 3% of these. In 19 walls a search three times as wide changed no energy by over 0.1%, and lowered no barrier by over 3.4 mJ/m² (7%). In short cells of 17 wurtzites and PbTiO₃ the RPA's wall energies lay 3 to 14% over r²SCAN's, and its barriers within 9%. In AgI, CuI and CuBr its energies were 25 to 290% higher, and its barriers up to 41%. In nine fluorites its energies lay within 3%, but for the Pbca wall's, which were about 10 mJ/m² (35 to 71%) lower, and its barriers were up to 54% higher. In longer cells GaN's values moved by under 1%, and the energy and barrier of PbTiO₃'s 90° wall by 1.5 and 11%.", "series": ["The 180° wall on (11-20), the armchair inversion boundary, in bulk AlN that is strained across its polar axis, changing the biaxial strain"], "lab_check": "No measured barrier or binding energy was found, nor any directly measured wall energy, so those are unchecked. The main method met five of six marks on walls' structure and gap, which were set beforehand. At GaN's (10-10) wall one domain's Ga layers lie 7.5 pm along c from the other's N layers, against a measured 8 ± 1 (7% less), and the wall expands by 4.7 pm, against 0 ± 4, which is the miss (1.7% of the planes' spacing; Labat et al., doi:10.1021/acsnano.5b03857). That plane is lower than (11-20), as is seen. The gap there is unchanged within 0.4%, where luminescence suggests a fall of 0.55% (arXiv:1607.04036). That met its mark only barely, so small changes of a gap shouldn't be trusted. In GaN with 31% Sc, the steps between facing columns are 2% larger for the metals, and 15% smaller for N, than those imaged in a film that its authors modelled at that share (arXiv:2312.08645).", "wall_energy_mJ_per_m2": {"r²SCAN+rVV10": 345.4, "r²SCAN": 327.5, "PBEsol": 342.7, "LDA": 360.5, "HSE06": 333.6}, "barrier_to_one_step_mJ_per_m2": {"r²SCAN+rVV10": 415.4, "r²SCAN": 413.3, "PBEsol": 384.7, "LDA": 406.6, "HSE06": 410.4}, "agreement": "The methods agree on the sign of the wall's energy, and span 9% of the largest value. The methods agree on the sign of the barrier, and span 7% of the largest value.", "frame": "The wall lies in the xy plane, with the domain A above it and B below, and a step moves it upwards, so that B grows. From the non-polar parent, A's cations are shifted against its anions towards +x, and B's towards −x, and at a 90° wall both towards +z as well. A row is a line of atoms along x.", "in_r²SCAN+rVV10": {"single_domain": {"lattice_Å": {"a": 3.011, "c": 5.051}, "tensile_stress_GPa": {"a": -16.6, "c": 0.0}, "change_of_polarisation_as_the_wall_passes_by_Berry_phases_µC_per_cm2": 299.5}, "expansion_across_the_wall_pm": 3, "offset_of_A's_cation_lattice_from_B's_along_x_and_y_pm": [73, 0], "rows_across_the_wall": {"columns": "element, height above the wall (Å), shift along x (Å) from the middle of its three anions in the basal plane and the two along c", "rows": ["Al -5.3 -0.638", "Al -5.3 -0.638", "Al -3.8 -0.640", "Al -3.8 -0.640", "Al -2.3 -0.646", "Al -2.3 -0.646", "Al -0.8 -0.525", "Al -0.8 -0.525", "Al 0.8 0.525", "Al 0.8 0.525", "Al 2.3 0.646", "Al 2.3 0.646", "Al 3.8 0.640", "Al 3.8 0.640", "Al 5.3 0.638", "Al 5.3 0.638"]}, "bonds_and_charges": {"about": "An ion's neighbours are the counter-ions within 1.27 times the mean of its three shortest bonds.", "in_a_domain": {"Al": {"ions_by_number_of_neighbours": {"4": 2}, "shortest_mean_longest_bond_Å": [1.852, 1.861, 1.887], "least_and_most_Bader_charge": [2.5, 2.5]}, "N": {"least_and_most_Bader_charge": [-2.5, -2.5]}}, "within_2.9_Å_of_the_wall": {"Al": {"ions_by_number_of_neighbours": {"4": 8}, "shortest_mean_longest_bond_Å": [1.816, 1.851, 1.896], "least_and_most_Bader_charge": [2.51, 2.51]}, "N": {"least_and_most_Bader_charge": [-2.51, -2.51]}}, "the_same_at_the_top_of_the_step": {"Al": {"ions_by_number_of_neighbours": {"3": 1, "4": 7}, "shortest_mean_longest_bond_Å": [1.799, 1.846, 1.948], "least_and_most_Bader_charge": [2.49, 2.51]}, "N": {"least_and_most_Bader_charge": [-2.52, -2.48]}}}, "step": {"wall's_area_in_the_cell_Å2": 26.3, "images'_energies_meV": [0, 144, 528, 683, 546, 683, 398, 28, 0], "share_of_the_step's_dipole_by_formal_charges": [0.0, 0.08, 0.2, 0.32, 0.53, 0.68, 0.84, 0.97, 1.0], "furthest_move": "Al, by 0.73 Å", "order": "The cell's 2 moving rows go one after another.", "field_that_would_tilt_every_image_below_the_start_to_first_order_MV_per_cm": 35.0}}, "in_r²SCAN": {"lattice_Å": {"a": 3.014, "c": 5.056}, "tensile_stress_GPa": {"a": -16.5, "c": 0.0}, "change_of_polarisation_as_the_wall_passes_by_Berry_phases_µC_per_cm2": 298.6}, "in_PBEsol": {"lattice_Å": {"a": 3.02, "c": 5.067}, "tensile_stress_GPa": {"a": -15.2, "c": 0.0}, "change_of_polarisation_as_the_wall_passes_by_Berry_phases_µC_per_cm2": 297.9}, "band_edges": {"about": "On the k-mesh, with the potentials lined up in the middles of the domains.", "r²SCAN+rVV10": {"gap_of_a_single_domain_eV": 5.313, "gap_of_the_cell_with_walls_eV": 5.341, "shifts_of_its_valence_and_conduction_edges_eV": [-0.04, -0.01]}, "HSE06": {"gap_of_a_single_domain_eV": 6.074, "gap_of_the_cell_with_walls_eV": 6.096, "shifts_of_its_valence_and_conduction_edges_eV": [-0.03, 0.0]}}, "structure_in_r²SCAN+rVV10": {"about": "The atoms within 5.5 Å of the plane where the domains were joined, in Å.", "cell": [[5.051, 0.0, 0.0], [0.0, 5.214, 0.0], [-0.001, 2.606, 22.643]], "atoms": ["Al -0.452 4.258 -5.281", "Al 2.073 0.784 -5.282", "N 0.186 0.782 -5.282", "N 2.712 4.260 -5.282", "Al -0.453 1.652 -3.777", "Al 2.073 3.391 -3.777", "N 0.186 3.390 -3.775", "N 2.711 1.652 -3.775", "Al -0.457 4.262 -2.268", "Al 2.068 0.781 -2.268", "N 0.192 0.777 -2.272", "N 2.718 4.265 -2.272", "Al -0.447 1.674 -0.799", "Al 2.078 3.368 -0.799", "N 0.182 3.377 -0.795", "N 2.708 1.665 -0.795", "Al 0.278 4.281 0.805", "Al 2.804 0.761 0.805", "N -0.351 0.770 0.801", "N 2.174 4.273 0.801", "Al 0.288 1.655 2.273", "Al 2.814 3.387 2.273", "N -0.361 3.384 2.278", "N 2.164 1.658 2.278", "Al 0.283 4.259 3.783", "Al 2.809 0.783 3.783", "N -0.355 0.783 3.781", "N 2.170 4.259 3.781", "Al 0.282 1.651 5.287", "Al 2.808 3.391 5.287", "N -0.356 3.389 5.287", "N 2.169 1.652 5.287"]}, "run_times": ["r²SCAN+rVV10 relaxation of the unit cell in our DFT code, with starts or steps proposed by the learned potential PET-MAD, and its Berry phases, 2 runs (4 atoms): 26 to 32 s each on 8 vCPUs (AMD EPYC).", "r²SCAN+rVV10 relaxations and elastic bands of a clean wall in our DFT code, with starts or steps proposed by the learned potential PET-MAD (60 atoms): 554 s on 8 vCPUs (AMD EPYC).", "r²SCAN+rVV10 single points in our DFT code, with a search for lower electronic states (60 atoms): 44 s on 8 vCPUs (AMD EPYC).", "LDA relaxation of the unit cell in our DFT code, with starts or steps proposed by the learned potential PET-MAD, and its Berry phases, 2 runs (4 atoms): 17 to 19 s each on 8 vCPUs (AMD EPYC).", "LDA single points in our DFT code, with a search for lower electronic states (60 atoms): 22 s on 8 vCPUs (AMD EPYC).", "HSE06 relaxation of the unit cell in our DFT code, with starts or steps proposed by the learned potential PET-MAD, 2 runs (4 atoms): 19 to 21 s each on 8 vCPUs (AMD EPYC).", "HSE06 single points in our DFT code, with a search for lower electronic states (60 atoms): 25 s on one H200.", "r²SCAN relaxation of the unit cell in our DFT code, with starts or steps proposed by the learned potential PET-MAD, and its Berry phases, 2 runs (4 atoms): 22 to 29 s each on 8 vCPUs (AMD EPYC).", "r²SCAN relaxations and elastic bands of a clean wall in our DFT code, with starts or steps proposed by the learned potential PET-MAD (60 atoms): 534 s on 8 vCPUs (AMD EPYC).", "r²SCAN single points in our DFT code, with a search for lower electronic states (60 atoms): 31 s on 8 vCPUs (AMD EPYC).", "PBEsol relaxation of the unit cell in our DFT code, with starts or steps proposed by the learned potential PET-MAD, and its Berry phases, 2 runs (4 atoms): 20 to 30 s each on 8 vCPUs (AMD EPYC).", "PBEsol relaxations and elastic bands of a clean wall in our DFT code, with starts or steps proposed by the learned potential PET-MAD (60 atoms): 291 s on 8 vCPUs (AMD EPYC).", "PBEsol single points in our DFT code, with a search for lower electronic states (60 atoms): 24 s on 8 vCPUs (AMD EPYC)."]}